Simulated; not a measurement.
{"formula": "CuMgF5", "space_group": "P2_1/c", "property": "magnetic ordering temperature, exchange couplings and magnons", "method": {"name": "r²SCAN fit to collinear orders' energies, with a classical Monte Carlo", "program": "The DFT code and UppASD 6.0.2", "known_error": "Our tests had too few crystals with such spins to give its error."}, "notes": ["The couplings are from the energies of collinear orders, with the relaxed crystal held. 25 runs were made, in cells of up to 56 atoms. The k-meshes have 16 to 40 points.", "The Curie–Weiss temperature is much rougher than an ordering temperature, and can have the wrong sign where couplings compete.", "With the same couplings, quantum spins S would have mean-field and Curie–Weiss temperatures (S + 1)/S times as large as these classical ones.", "The remaining notes are on the crystal's structure and ground state.", "r²SCAN can choose the wrong magnetic order, or give one to a crystal that really has none."], "caution": "Some of these results are doubtful; see the notes after them.", "values": {"neel_temperature_K": null}, "structure": {"cell": {"a": 4.993, "b": 9.486, "c": 7.134, "beta": 109.5}, "sites": [["Cu", "4e", 0.102, 0.2436, 0.3875], ["Mg", "4e", 0.4746, 0.0127, 0.7571], ["F", "4e", 0.1272, 0.5913, 0.2164], ["F", "4e", 0.138, 0.1871, 0.648], ["F", "4e", 0.2133, 0.6423, 0.653], ["F", "4e", 0.3527, 0.1057, -0.0057], ["F", "4e", 0.4105, 0.1172, 0.4259]], "relaxed_in": "r²SCAN", "starting_structure": "a calculated one from the Materials Project"}, "ground_state": {"method": "r²SCAN", "program": "dft", "energy_above_hull_meV_per_atom": 61, "magnetic_order": "antiferromagnetic"}, "notes_on_the_results": {"notes": ["This fit gave KCuF₃ five times its measured temperature, so with spins on Cu none of the figures below is given as a value.", "They are fitted to E = −Σ J e·e over pairs of unit vectors, so a positive J favours parallel spins. There are 15 couplings, out to 7.3 Å, which take in those of longer bonds. Of the couplings, 4 are too small to tell from none, and taken as none. The fit has no separate term for one bond within that reach, at 7.04 Å, so its coupling is either missing or taken in by others. The fit misses the energies by 0.01 meV per spin, where those energies span 65 meV per spin. The spins are Cu 2.0 μB, by the orders' net moments.", "The chief couplings in meV, each with the first atom's number of such neighbours and how their spins lie: Cu–Cu −30.4 (2 at 3.57 Å, opposed), +0.15 (2 at 4.99 Å, parallel), −0.07 (2 at 5.08 Å, opposed), −0.41 (1 at 5.10 Å, opposed), +0.28 (2 at 5.10 Å, parallel), −0.37 (1 at 5.33 Å, opposed), −0.7 (1 at 5.96 Å, opposed), −2.7 (1 at 6.15 Å, opposed), −0.03 (2 at 6.88 Å, parallel), −0.5 (2 at 7.13 Å, parallel), −0.03 (2 at 7.33 Å, parallel).", "All of one atom's couplings add up to: Cu +64.9 meV. In such a sum each counts as positive where it favours this order. In the model, parallel spins lie 65 meV per spin above this order, with the structure held.", "In the model this order is stable against every small turn, so no spiral, canting or other order lies lower.", "In a classical Monte Carlo (UppASD) it orders at 88 K, against 251 K in mean field. In one direction its order has next to no stiffness, since its layers or chains are hardly coupled or since couplings cancel, and a lone layer or chain of such spins never quite orders. So the Monte Carlo's figure is only an estimate: the temperature at which the order spreads across the finite sample that was simulated, or across one of its layers. Whether and where the real crystal orders would depend on its anisotropy and on quantum fluctuations, which are left out. The Curie–Weiss temperature is −253 K for these classical spins.", "Magnons, by UppASD's linear spin-wave theory without anisotropy: their band is 65 meV wide, and long waves travel at 33 km/s in the fastest direction and 6.7 in the slowest.", "The remaining notes are on the crystal's structure and ground state.", "Without a U, the gap in r²SCAN of a compound with moments on an open d shell can be several times too narrow."]}, "run_times": {"this_property": ["r²SCAN single point, 25 runs (spin-polarised): from 7 s (28 atoms, 40 k-points) to 39 s (56 atoms, 20 k-points) on 16 vCPUs, summing to 11 min.", "UppASD, classical Heisenberg Monte Carlo temperature scan with the model's ground state and spin waves (4 spins and 36 couplings per cell, supercells of some thousands of spins): 23 s on 16 vCPUs (AMD EPYC).", "Together these used 2.9 vCPU-hours."]}}